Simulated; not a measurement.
{"formula": "Ta9NbO25", "space_group": "I-4", "property": "large polarons", "method": {"name": "r²SCAN, by Fröhlich's model and Feynman's solution of it, from the band masses, the Born charges and the vibrations at Γ", "program": "dft", "known_error": "In our tests on six simple semiconductors and halides, the electrons' coupling lay within 20% of the value that follows from measurements in five (listed by Devreese, arXiv:cond-mat/0004497) and was half of it in CuCl (whose measured phonon we took from memory), and holes, edges of d or f bands and compounds of Pb, Bi or Po weren't tested."}, "notes": ["Spin–orbit coupling is left out. Where an edge is made of the levels of Ta, other than s levels, it can change that carrier's mass severalfold, and the other values change with the mass.", "Masses are in electron masses, at the polar phonons' energy from each band edge, and α is the Fröhlich coupling. The model leaves out short-range forces, which can trap a carrier whatever its α.", "Here k is in the reciprocal vectors of the cell that is given.", "The remaining notes are on the crystal's structure and ground state.", "In a wide-gap oxide of Ti, V, Nb, Ta, Mo or W, the gap in r²SCAN is typically 0 to 15% below the measured edge of absorption, by our tests."], "values": {"electron_frohlich_coupling": null, "electron_polaron_binding_meV": null, "electron_polaron_mass_m_e": null, "hole_frohlich_coupling": 8.03, "hole_polaron_binding_meV": null, "hole_polaron_mass_m_e": null, "mean_longitudinal_polar_phonon_meV": 75}, "structure": {"cell": {"a": 15.835, "c": 3.821}, "sites": [["Ta", "2a", 0, 0, 0], ["Ta", "8g", 0.1008, 0.22, 0.0051], ["Ta", "8g", 0.1207, 0.6795, 0.9912], ["Nb", "2c", 0, 0.5, 0.25], ["O", "2b", 0, 0, 0.5], ["O", "8g", 0.0129, 0.7217, 0.9999], ["O", "8g", 0.0507, 0.1157, 0.0031], ["O", "8g", 0.0598, 0.4221, 0.5085], ["O", "8g", 0.1124, 0.2517, 0.5048], ["O", "8g", 0.1497, 0.6606, 0.4936], ["O", "8g", 0.177, 0.7859, 0.9957]], "relaxed_in": "r²SCAN", "starting_structure": "a guess, made by putting other elements into another crystal's structure, and relaxing or resizing it with learned potentials"}, "ground_state": {"method": "r²SCAN", "program": "dft", "energy_above_hull_meV_per_atom": 0, "magnetic_order": "none"}, "notes_on_the_results": {"notes": ["ε∞ is 4.66 and ε₀ is 35.0, and 1/ε∞ − 1/ε₀, as a mean over directions, is 0.186. The longitudinal polar modes that screen most lie between 38 and 122 meV. One mean stands for them only roughly.", "Electrons, at the zone-boundary point k = (0.5, 0.5, 0): the conductivity mass is 1.7, and α uses ⟨√m⟩² = 1.9. Summed over the polar modes, α is 3.55, and with a mean phonon of 77 meV the length √(ħ/2mω) is 5.1 Å. The polaron is bound by 289 meV, and its mass is 5.9. With the band's anisotropy, the coupling adds to the polaron's mass, to first order, as α = 5.50 would in a round band. By direction and band, the masses run from about 0.57 to 11 or more, so one mass stands for them only roughly. So heavy a carrier, with so short a length, may really be a small polaron, which this model doesn't describe. The band is no ellipsoid, and by a rough estimate its warping could change the polaron's mass by over a fifth. None of these numbers for the electrons counts as a value, since in some directions their band turns back short of the energy at which its mass is fitted, so that the fitted masses jump from one direction to the next, and since in r²SCAN another valley at Γ, or a flat stretch of the band, lies within 0.05 eV of their edge, and the model leaves that out.", "Holes, at the zone-boundary point k = (0.5, 0.5, 0.5): the conductivity mass is 15, and α uses ⟨√m⟩² = 9.1. Summed over the polar modes, α is 8.03, and with a mean phonon of 75 meV the length √(ħ/2mω) is 2.4 Å. The polaron is bound by 731 meV, and its mass is 470. By direction and band, the masses run from about 5.9 to 22 or more, so one mass stands for them only roughly. The polaron's binding and mass count as no value, since so strongly coupled a carrier may well trap itself and hop, which a large polaron's model doesn't describe. Another valley at a point near k = (0.89, 0.11, 0), 0.06 eV further from the gap, is left out.", "Each band within 0.12 eV of an edge is calculated out to 0.4 Å⁻¹ from it, and interpolated smoothly between the calculated directions. The conductivity mass is from the carriers' mean squared speed in those bands, by Boltzmann's weights. Their kT is set to two fifths of the phonons' energy, so that a parabolic band's current would be carried at that energy.", "For the coupling and the range of masses, a band is taken as a parabola in each direction, which understates α and the polaron's mass where it flattens further out. Where it doesn't reach the phonons' energy, the parabola is fitted where it comes nearest to that, and is rough. In the coupling, a split-off band counts by its Boltzmann factor at 300 K, or is left out if it's over 0.04 eV away and flat in some direction. A polaron's mass is the conductivity mass times the factor that Feynman's whole solution gives for the ellipsoid that best fits its band."]}, "run_times": {"this_property": ["r²SCAN DFPT Γ-point phonons, permittivity and Born charges with their ground state (35 atoms, 24 k-points, further k-points of its own for the field's response): 2.2 min on 16 vCPUs (AMD EPYC).", "r²SCAN single point with band energies, 5 runs (35 atoms, 24 k-points): from 10 s (bands at 10 k-points) to 47 s (bands at 91 k-points) on 16 vCPUs (AMD EPYC), summing to 2.1 min.", "r²SCAN single point with band energies, 3 runs (35 atoms, 24 k-points): from 28 s (bands at 3 k-points) to 30 s (bands at 6 k-points) on 4 vCPUs (AMD EPYC), summing to 86 s.", "Together these used 75 vCPU-minutes."]}}